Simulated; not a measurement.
{"series": "Guests as interstitials at the (103)[010] symmetric tilt boundary of MoSi2 (C11b)", "what_changes": "the guest", "about": "These values are gathered from the members' own records, and the series may have further members that aren't given here. A pair of members is compared in the methods that have both. The methods disagree on it if two put it in opposite orders, each by more than any stated margin, and it's otherwise too close to tell if one is within that margin. Signs are counted likewise. A percentage is null where the mean size is within the margin. Agreement between methods doesn't show that they're right.", "quantities": [{"quantity": "segregation energy, in eV: the guest's lowest form at the boundary less its lowest in the bulk, so negative where it's bound", "methods_and_checks": ["r²SCAN relaxations, from a learned potential's search, with the other methods as single points on those structures, scaled to their own lattices. They're at 0 K, with one guest in a small periodic cell. A guest is kept to its named sort of site, in the bulk too, though it may prefer another. In our tests on 6 cases in conducting compounds, twice the area moved the lowest segregation energy by 0.03 eV on average (3% of the mean size, and at most 0.05 eV), and the change in the work of separation by 0.02 eV on average (2% of the mean size, and at most 0.03 eV). Harder searches on other potentials found a form over 0.05 eV lower, in the bulk or at the boundary, in 1 of 20 random cases, and on the faces in 1 of 20. The wider cells were of NiAl, RuAl and TiN, the searches were in those, ZrN and TaN, and neither had a silicide or an antisite. An added guest in a conducting compound has many forms. The perfect crystal's energy, from which a segregation energy counts, is corrected to a cell of 432 sites, by a method's own change there, or else by that of r²SCAN (or RPBE, for RPBE+D4). In MoSi2 and WSi2 a defect's energy can converge slowly with the cell's size. So a weak binding's sign may differ at a lower coverage. Too few measurements could be compared to pass or fail our segregation energies in conducting compounds. Against the only one, a loosely measured free energy in NiAl, r²SCAN bound the guest too strongly, by 438% of the measured size."], "members": [{"member": "H as an interstitial", "r²SCAN": 0.05, "PBEsol": 0.04, "RPBE": 0.03}, {"member": "B as an interstitial", "r²SCAN": -0.52, "PBEsol": -0.56, "RPBE": -0.65}, {"member": "N as an interstitial", "note": "In PBEsol, at the boundary, there's no value. Another form or spin state lies over 0.05 eV below r²SCAN's lowest there, in that method.", "r²SCAN": -1.36, "RPBE": -1.03}, {"member": "O as an interstitial", "r²SCAN": -1.27, "PBEsol": -1.09, "RPBE": -1.09}, {"member": "F as an interstitial", "r²SCAN": -1.45, "PBEsol": -1.46, "RPBE": -1.4}], "agreement": {"margin": 0.05, "all methods": {"on_each_member's_sign": {"agree": 4, "disagree": 0, "too_close_to_tell": 1}, "on_each_pair's_order": {"agree": 9, "disagree": 1}}, "RPBE against r²SCAN": {"on_each_member's_sign": {"agree": 4, "disagree": 0, "too_close_to_tell": 1}, "on_each_pair's_order": {"agree": 9, "disagree": 1}, "mean_difference": 0.082, "mean_absolute_difference_as_percent_of_the_mean_size": 15.3, "mean_absolute_difference_in_changes_between_members_as_percent_of_their_mean_size": 29.2}, "PBEsol against r²SCAN": {"on_each_member's_sign": {"agree": 3, "disagree": 0, "too_close_to_tell": 1}, "on_each_pair's_order": {"agree": 6, "disagree": 0}, "mean_difference": 0.03, "mean_absolute_difference_as_percent_of_the_mean_size": 7.3, "mean_absolute_difference_in_changes_between_members_as_percent_of_their_mean_size": 12.6}}}, {"quantity": "change in the ideal work of separation, in eV for each guest, when the boundary is parted into two free faces, with the guest in its lowest form on or just under either face", "methods_and_checks": ["r²SCAN relaxations, from a learned potential's search, with the other methods as single points on those structures, scaled to their own lattices. They're at 0 K, with one guest in a small periodic cell. A guest is kept to its named sort of site, in the bulk too, though it may prefer another. In our tests on 6 cases in conducting compounds, twice the area moved the lowest segregation energy by 0.03 eV on average (3% of the mean size, and at most 0.05 eV), and the change in the work of separation by 0.02 eV on average (2% of the mean size, and at most 0.03 eV). Harder searches on other potentials found a form over 0.05 eV lower, in the bulk or at the boundary, in 1 of 20 random cases, and on the faces in 1 of 20. The wider cells were of NiAl, RuAl and TiN, the searches were in those, ZrN and TaN, and neither had a silicide or an antisite. An added guest in a conducting compound has many forms. Too few measurements could be compared to pass or fail our changes to cohesion in conducting compounds. r²SCAN had the right sign for 0 of 2 guests that mechanical tests find to strengthen NiAl's boundaries, or for 2 of 2 with the guest left where the cut finds it. No other compound was checked."], "members": [{"member": "H as an interstitial", "r²SCAN": -1.39, "PBEsol": -1.32, "RPBE": -1.31}, {"member": "B as an interstitial", "r²SCAN": -1.68, "PBEsol": -1.55, "RPBE": -1.48}, {"member": "N as an interstitial", "note": "In PBEsol, at the boundary, there's no value. Another form or spin state lies over 0.05 eV below r²SCAN's lowest there, in that method.", "r²SCAN": -2.75, "RPBE": -2.78}, {"member": "O as an interstitial", "r²SCAN": -3.4, "PBEsol": -3.23, "RPBE": -3.31}, {"member": "F as an interstitial", "r²SCAN": -4.7, "PBEsol": -4.69, "RPBE": -4.74}], "agreement": {"margin": 0.05, "all methods": {"on_each_member's_sign": {"agree": 5, "disagree": 0}, "on_each_pair's_order": {"agree": 10, "disagree": 0}}, "RPBE against r²SCAN": {"on_each_member's_sign": {"agree": 5, "disagree": 0}, "on_each_pair's_order": {"agree": 10, "disagree": 0}, "mean_difference": 0.06, "mean_absolute_difference_as_percent_of_the_mean_size": 3.2, "mean_absolute_difference_in_changes_between_members_as_percent_of_their_mean_size": 7.2}, "PBEsol against r²SCAN": {"on_each_member's_sign": {"agree": 4, "disagree": 0}, "on_each_pair's_order": {"agree": 6, "disagree": 0}, "mean_difference": 0.095, "mean_absolute_difference_as_percent_of_the_mean_size": 3.4, "mean_absolute_difference_in_changes_between_members_as_percent_of_their_mean_size": 4.6}}}]}